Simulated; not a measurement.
{"formula": "C10H12N4O5S", "space_group": "P1", "property": "refractive index and optical absorption", "method": {"name": "r²SCAN+rVV10 by independent particles, moved to HSE06's gap, without excitons, local fields, phonons or spin–orbit coupling", "program": "dft", "known_error": "In our tests on three crystals of molecules or rare-gas atoms the refractive index was 6 to 9% too high, partly because their relaxed cells are denser than the measured ones."}, "notes": ["Local fields, which are strong in a molecule or a molecular ion, would lower the index most along its bonds, and can halve the birefringence, though they hardly changed a carbonate's.", "The onsets rest on HSE06's gap, which is too narrow in such crystals, and leave out excitons, which lower a real edge and so take back much of that error, or reverse it. In our two tests, that gap lay 0.3 and 0.4 eV above the measured edge of absorption.", "Coordinates of k are in the reciprocal axes of the conventional cell.", "The remaining notes are on the crystal's structure and ground state.", "In a crystal of molecules, the gap in r²SCAN+rVV10 was typically 35 to 45% narrower than by G₀W₀ in our tests."], "structure": {"cell": {"a": 5.15, "b": 7.134, "c": 8.774, "alpha": 110.72, "beta": 96.67, "gamma": 99.23}, "sites": [["C", "1a", 0, 0, 0], ["C", "1a", 0.0089, 0.8772, 0.546], ["C", "1a", 0.0199, 0.1002, 0.5761], ["C", "1a", 0.0502, 0.2895, 0.2551], ["C", "1a", 0.0657, 0.7238, 0.7418], ["C", "1a", 0.1162, 0.1026, 0.1671], ["C", "1a", 0.3089, 0.8039, 0.0244], ["C", "1a", 0.73, 0.7622, 0.5415], ["C", "1a", 0.7411, 0.2261, 0.0029], ["C", "1a", 0.7757, 0.6379, 0.6499], ["H", "1a", 0.0751, 0.8022, 0.4293], ["H", "1a", 0.1771, 0.6028, 0.7274], ["H", "1a", 0.2764, 0.2994, 0.535], ["H", "1a", 0.4329, 0.567, 0.3765], ["H", "1a", 0.4773, 0.2151, 0.8077], ["H", "1a", 0.5205, 0.4341, 0.9833], ["H", "1a", 0.6046, 0.8695, 0.5934], ["H", "1a", 0.6361, 0.6471, 0.735], ["H", "1a", 0.7554, 0.4774, 0.5696], ["H", "1a", 0.7793, 0.4645, 0.2332], ["H", "1a", 0.8873, 0.108, 0.4723], ["H", "1a", 0.9443, 0.1713, 0.6901], ["O", "1a", 0.1518, 0.412, 0.4012], ["O", "1a", 0.1878, 0.8642, 0.6778], ["O", "1a", 0.2878, 0.2026, 0.5902], ["O", "1a", 0.4369, 0.6711, 0.98], ["O", "1a", 0.6094, 0.6383, 0.3726], ["N", "1a", 0.1042, 0.8321, 0.9228], ["N", "1a", 0.5503, 0.2896, 0.9312], ["N", "1a", 0.8149, 0.0551, 0.9164], ["N", "1a", 0.8556, 0.342, 0.1649], ["S", "1a", 0.3583, 0.9867, 0.2295]], "relaxed_in": "r²SCAN+rVV10", "starting_structure": "a measured one from the Crystallography Open Database"}, "values": {"refractive_index_at_long_wavelengths": 1.76, "electronic_permittivity": 3.1, "refractive_index_at_589_nm": 1.8, "refractive_index_at_589_nm_by_polarisation": {"at 49° from a": 1.56, "at 36° from c": 1.9, "at 39° from b": 1.92}, "birefringence_at_long_wavelengths": 0.318, "birefringence_at_589_nm": 0.36, "abbe_number": 23, "onset_of_direct_absorption_at_1_per_μm_eV": 4.27, "onset_above_band_gap_eV": 0.1, "onset_of_direct_absorption_at_10_per_μm_eV": 4.27, "direct_absorption_at_589_nm_per_μm": 0, "efficiency_of_an_ideal_solar_cell_0.5_μm_thick_by_direct_absorption_percent": 0.0}, "ground_state": {"method": "r²SCAN+rVV10", "program": "dft", "energy_above_hull_meV_per_atom": 192, "magnetic_order": "none"}, "notes_on_the_results": {"notes": ["Every transition is moved up by 0.78 eV, which makes the least direct gap 4.27 eV, as in HSE06. The band gap in HSE06 is 4.18 eV, and without phonons nothing is absorbed between the two.", "The transition across r²SCAN+rVV10's least direct gap, at a point near k = (0.25, 0.22, −0.6), is weak: its Kane energy 2|p|²/m is 0.98 eV, as a mean over polarisations. The first transition at that point whose mean Kane energy is 1 eV or more lies 0.93 eV higher. But absorption is strong just above that gap, so the transition across the least direct gap doesn't describe the edge.", "The polarisations' onsets lie close together: their spread, from where one reaches 1 per μm to where all do, is 0.04 eV.", "Up to 11 eV, the mean ε₂, smoothed by 0.1 eV, has 5 peaks, of which the lowest in energy and the most prominent are 4.0 at 4.3 eV, 3.1 at 5.3 eV, 2.5 at 6.0 eV and 2.2 at 7.2 eV."]}, "run_times": {"this_property": ["HSE06 single point with band energies (32 atoms, 24 k-points, bands at 5 k-points): 21 s on 16 vCPUs (AMD EPYC).", "r²SCAN+rVV10 single point with independent-particle optics (32 atoms, 60 k-points, 30-point k-mesh for the optics, 128 bands, k·p interpolation between the k-points): 29 s on 16 vCPUs (AMD EPYC).", "r²SCAN+rVV10 single point with independent-particle optics (32 atoms, 60 k-points, 1 k-point for the optics, 45 empty bands): 22 s on 16 vCPUs (AMD EPYC).", "Together these used 19 vCPU-minutes."]}}